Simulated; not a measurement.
{"formula": "Zn2InPN4", "space_group": "Pmn2_1", "property": "large polarons", "method": {"name": "r²SCAN, by Fröhlich's model and Feynman's solution of it, from the band masses, the Born charges and the vibrations at Γ", "program": "dft", "known_error": "In our tests on six simple semiconductors and halides, the electrons' coupling lay within 20% of the value that follows from measurements in five (listed by Devreese, arXiv:cond-mat/0004497) and was half of it in CuCl (whose measured phonon we took from memory), and holes, edges of d or f bands and compounds of Pb, Bi or Po weren't tested."}, "notes": ["Spin–orbit coupling is left out. Where the edge is made of the p, d or f levels of In, it can change a mass severalfold, and the other values change with the mass.", "Masses are in electron masses, at the polar phonons' energy from each band edge, and α is the Fröhlich coupling. The model leaves out short-range forces, which can trap a carrier whatever its α.", "Here k is in the reciprocal vectors of the cell that is given.", "The remaining notes are on the crystal's structure and ground state.", "The gap in r²SCAN is typically 20 to 30% too narrow, by our tests."], "values": {"electron_frohlich_coupling": 0.64, "electron_polaron_binding_meV": 51, "electron_polaron_mass_m_e": 0.3, "hole_frohlich_coupling": null, "hole_polaron_binding_meV": null, "hole_polaron_mass_m_e": null, "mean_longitudinal_polar_phonon_meV": 79}, "structure": {"cell": {"a": 6.389, "b": 5.513, "c": 5.226}, "sites": [["Zn", "4b", 0.2477, 0.1694, 0], ["In", "2a", 0, 0.3476, 0.4986], ["P", "2a", 0, 0.6806, 0.0015], ["N", "2a", 0, 0.3912, 0.9101], ["N", "2a", 0, 0.6958, 0.3169], ["N", "4b", 0.2095, 0.8222, 0.8866]], "relaxed_in": "r²SCAN", "starting_structure": "a calculated one from the Alexandria database"}, "ground_state": {"method": "r²SCAN", "program": "dft", "energy_above_hull_meV_per_atom": 0, "magnetic_order": "none"}, "notes_on_the_results": {"notes": ["ε∞ is 5.42 and ε₀ is 10.8, and 1/ε∞ − 1/ε₀, as a mean over directions, is 0.0917. The longitudinal polar modes that screen most lie between 48 and 118 meV.", "Electrons, at Γ: the conductivity mass is 0.27, and α uses ⟨√m⟩² = 0.27. Summed over the polar modes, α is 0.64, and with a mean phonon of 79 meV the length √(ħ/2mω) is 13.4 Å. The polaron is bound by 50.7 meV, and its mass is 0.30.", "Holes, at Γ: the conductivity mass is 1.1, and α uses ⟨√m⟩² = 1.4. Summed over the polar modes, α is 1.48, and with a mean phonon of 79 meV the length √(ħ/2mω) is 5.8 Å. That is only a few atomic spacings, so the model's values are rough. The polaron is bound by 119 meV, and its mass is 1.6. With the band's anisotropy, the coupling is taken to add to the polaron's mass as α = 1.99 would in a round band. By direction and band, the masses run from about 0.46 to 4.3 or more, so one mass stands for them only roughly. None of these numbers for the holes counts as a value, since in r²SCAN another valley at the zone-boundary point k = (0, 0.5, 0), or a flat stretch of the band, lies within 0.05 eV of their edge, and the model leaves that out."]}, "run_times": {"this_property": ["r²SCAN DFPT Γ-point phonons, permittivity and Born charges with their ground state (16 atoms, 96 k-points, further k-points of its own for the field's response): 66 s on 16 vCPUs (AMD EPYC).", "r²SCAN single point with band energies, 3 runs (16 atoms, 48 k-points): from 13 s (bands at 11 k-points) to 23 s (bands at 56 k-points) on 4 vCPUs (AMD EPYC), summing to 49 s.", "Together these used 21 vCPU-minutes."]}}